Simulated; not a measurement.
{"formula": "LaCuOSe", "space_group": "P4/nmm", "property": "point defect", "of": {"defect": "Se on O's site"}, "method": {"name": "DD-RSH-CAM supercell at one k-point, with the atoms held where r²SCAN left them after a search in PBEsol, and corrected for its size", "program": "VASP 6.6.1, with our DFT code for the band gap and the permittivities, and pydefect 0.10.1 for the correction", "known_error": "This sort of defect wasn't checked systematically, but donors' levels deeper than 0.1 eV were 0.4 eV from measured ones on average, and anion vacancies' 0.2 eV."}, "notes": ["Charges from +2 to −2 were calculated, in a supercell of 64 atoms whose images lie 11.5 Å apart. There, at one mean-value k-point, away from Γ, VASP relaxed 15 defect structures with PBEsol, and then, with r²SCAN, the best at each charge that the defect held. A relaxation stops, often at its first step in the second functional, once it is predicted to gain under 4 meV more in the first or 8 meV in the second, and that gain is counted. One that runs out of steps may have up to 50 meV left. The size correction (after Kumagai and Oba) uses a static permittivity of 17 to 21 by axis.", "An electron that might trap itself beside it wasn't sought. Only the nearest neighbours are listed, so longer bonds may be left out.", "The remaining notes are on the crystal's structure and ground state.", "r²SCAN puts Cu's and Ag's filled d levels too high, so such a compound's gap is typically 0.6 to 1.1 eV too narrow, and can close."], "caution": "Some of these results are doubtful; see the notes after them.", "values": {"host_band_gap_eV": 3.29, "stable_charges": [0], "transition_levels": []}, "structure": {"origin_choice": 2, "cell": {"a": 4.057, "c": 8.815}, "sites": [["La", "2c", 0.25, 0.25, 0.3596], ["Cu", "2a", 0.75, 0.25, 0], ["O", "2b", 0.75, 0.25, 0.5], ["Se", "2c", 0.25, 0.25, 0.8331]], "relaxed_in": "r²SCAN", "starting_structure": "a measured one from the Crystallography Open Database"}, "ground_state": {"method": "r²SCAN", "program": "our DFT code", "energy_above_hull_meV_per_atom": 0, "magnetic_order": "none"}, "notes_on_the_results": {"notes": ["VASP then ran DD-RSH-CAM on one of the defect's structures and on the perfect cell, with the atoms held. Those are the states that were stable in r²SCAN or might become so, and the hybrid hasn't tested any other charge. The valence-band top is the perfect cell's highest level, moved by r²SCAN's step from its k-point to the true top, and the gap of 3.3 eV is DD-RSH-CAM's by our DFT code. DD-RSH-CAM's share of exact exchange falls from 100% at short range to 14% at long range, which is the inverse of the crystal's electronic permittivity, and is half way between at 0.4 Å. In our tests DD-RSH-CAM gives Cu₂O its measured gap, but makes those of CuCl, CuBr and CuI 0.5 to 0.8 eV too wide.", "The defect is neutral at every Fermi level, with no level found in the gap. No positive state was found to be stable in the gap. No negative state was found to be stable in the gap.", "Counting from the valence-band top, the study from r²SCAN's energies, in HSE06's gap of 2.7 eV, has no level in the gap.", "At a charge of 0, it has 4 La at 2.68 Å and 4 O at 2.95 to 2.98 Å, where O had 4 La at 2.38 Å and 4 O at 2.87 Å.", "Much of the conduction-band bottom lies on La, whose 4f levels r²SCAN misplaces, so the defect's levels are less sure than usual."]}, "run_times": {"this_property": ["Our DFT code, r²SCAN DFPT permittivity and Born charges with their ground state (8 atoms, 100 k-points, further k-points of its own for the field's response): 57 s on 4 vCPUs (AMD EPYC).", "Our DFT code, RPA@r²SCAN dielectric matrix at one q-point with its ground state (8 atoms, 4 k-points, 1,302 empty bands, 150 eV screening cutoff): 12 s on 16 vCPUs (AMD EPYC).", "Our DFT code, DD-RSH-CAM single point (8 atoms, 64 k-points): 15 s on 16 vCPUs (AMD EPYC).", "Our DFT code, DD-RSH-CAM's screened stand-in single point with band energies (8 atoms, 64 k-points, bands at 2 k-points): 26 s on 16 vCPUs (AMD EPYC).", "Our DFT code, r²SCAN single point (8 atoms, 64 k-points): 8 s on 4 vCPUs (AMD EPYC).", "Our DFT code, HSE06 single point with band energies (8 atoms, 64 k-points, bands at 2 k-points): 39 s on 16 vCPUs (AMD EPYC).", "Our DFT code, r²SCAN single point with band energies (8 atoms, 128 k-points, bands at 4 k-points): 8 s on 4 vCPUs (AMD EPYC).", "Our DFT code, r²SCAN DFPT Γ-point phonons, permittivity and Born charges with their ground state (8 atoms, 100 k-points, further k-points of its own for the field's response): 32 s on 16 vCPUs (AMD EPYC).", "pydefect, finite-size charge corrections, 12 runs: 2 to 4 s each on 4 vCPUs (AMD EPYC), summing to 28 s.", "Its runs, timed or not, include those on the perfect crystal, and the semilocal search for the defect's structures."]}}